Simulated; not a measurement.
{"formula": "TaNi9Al2", "space_group": "P4/mmm", "property": "plasma frequency and Fermi velocity", "method": {"name": "r²SCAN", "program": "The DFT code and BoltzTraP2 26.3.1", "known_error": "In our tests on 28 metals, its plasma frequencies missed the measured ones by 13% in the median and were mostly too high, most of all in the magnets Fe and FeSn, at 1.7 and 2.6 times the measured."}, "notes": ["BoltzTraP2 interpolated the bands from 945 irreducible k-points. The sums over the Fermi surface are at 300 K, without spin–orbit coupling. The plasma frequency is Drude's, unscreened. All electrons are taken to have one mean free path λ, which isn't calculated. Correlations that make electrons heavier are left out.", "These are the figures of the magnetic order that is given, and can change much with that order."], "caution": "The crystal's structure or ground state is in some doubt; see the notes after the results.", "values": {"plasma_frequency_eV": 2.44, "rms_fermi_velocity_1e5_m_per_s": 2.33, "resistivity_times_mean_free_path_1e-16_ohm_m2": 26.1, "lowest_plasma_frequency_eV": 2.05, "highest_plasma_frequency_eV": 2.61, "resistivity_times_mean_free_path_along_best_axis_1e-16_ohm_m2": 22.3, "resistivity_times_mean_free_path_along_worst_axis_1e-16_ohm_m2": 39.9, "spin_polarisation_of_current_percent": 9}, "structure": {"cell": {"a": 3.579, "c": 10.576}, "sites": [["Ta", "1a", 0, 0, 0], ["Ni", "1c", 0.5, 0.5, 0], ["Ni", "2e", 0, 0.5, 0.5], ["Ni", "2h", 0.5, 0.5, 0.3365], ["Ni", "4i", 0, 0.5, 0.1715], ["Al", "2g", 0, 0, 0.339]], "relaxed_in": "r²SCAN", "starting_structure": "a calculated one from the Materials Project"}, "ground_state": {"method": "r²SCAN", "program": "dft", "energy_above_hull_meV_per_atom": 0, "magnetic_order": "ferromagnetic", "kind_of_order_is_decided_in_this_method": false}, "notes_on_the_results": {"notes": ["The plasma frequency is 2.61 eV in the ab plane and 2.05 along c, with a root mean square of 2.44.", "The resistivity times λ is 22.3 × 10⁻¹⁶ Ω m² in the ab plane and 39.9 along c, with a harmonic mean of 26.1.", "The mean plasma frequency is 1.80 eV for the majority spin and 1.64 eV for the minority spin, which add in squares. In these sums the two spins have 0.05 and 0.42 states per eV and atom, with root-mean-square velocities of 5.19 and 1.66 × 10⁵ m/s. With one relaxation time, the current's spin polarisation is 9%, in favour of the majority spin.", "The remaining notes are on the crystal's structure and ground state.", "The magnetic order is undecided, since the lowest states are too close to rank with confidence. DFT often gives a metal weak moments that the real one lacks, so this one's may not be real."]}, "run_times": {"this_property": ["r²SCAN single point with band energies, 9 runs (12 atoms, 784 k-points, spin-polarised): from 18 s (bands at 60 k-points) to 34 s (bands at 320 k-points) on 16 vCPUs, summing to 4.1 min.", "BoltzTraP2, band interpolation and Boltzmann transport, 4 runs (12 atoms): from 7 s (21 bands, 164 irreducible k-points) to 14 s (21 bands, 945 irreducible k-points) on 4 vCPUs (Intel Xeon), summing to 37 s.", "Together these used 68 vCPU-minutes."]}}